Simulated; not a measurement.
{"material": "amorphous Al₂Si₂O₇ on InGaAs₂", "family": "amorphous insulators on silicon, germanium and other cubic channels", "design": {"channel": "InGaAs2", "host": "Si", "guest": "Al", "share": 0.5, "nitrogen": 0}, "what": "band alignment of amorphous Al₂Si₂O₇ and InGaAs₂(001), as the mean of 10 stacks", "method": "A stack is periodic, with two abrupt interfaces on InGaAs₂(001), and has no native oxide, interlayer, hydrogen or fixed charge. Both of the channel's faces end in Ga and In. The insulator has just enough extra anions to take the electrons of the faces' cut bonds. The channel is an unstrained, ordered cell of eight atoms, and not a random alloy. The insulator was melted and quenched between the faces by the learned potential PET-MAD, with every mass set to 25 u, under restraints that keep the channel whole, its back bonds free of anions, the anions apart and the film unpolarised. Then r²SCAN relaxed it for up to about eight steps at one k-point, with the channel's inner planes held, and lined up the two sides by the potentials at their atoms. The insulator's edges are medians over 6 cells of the glass alone, which PET-MAD quenched and r²SCAN relaxed. They are from PBE0 with 1/ε∞ of exact exchange, in one snapshot of PET-MAD's zero-point and 300 K vibrations. The channel's edges are HSE06's at r²SCAN's lattice, with the valence edge raised as spin–orbit coupling raises r²SCAN's. The code is our DFT code, but for the channel's lattice and spin–orbit shift and the glass's ε∞, which are VASP's. The optical permittivity is from r²SCAN in VASP.", "check_against_measurements": {"summary": "This method failed its check, against internal photoemission from one group on 12 channels and photoemission from seven groups on silicon. Between channels, a change in the insulator's conduction edge over the channel's valence edge was 0.68 eV off (root mean square), where 0.5 was allowed and predicting no change gives 0.70. A change of insulator was 0.69 eV off for electrons, against 0.64, and 0.87 for holes, against 0.92. Without silica, both were about twice as far off as predicting no change. Against internal photoemission, the conduction edges of insulators other than silica lay 0.5 eV too low on silicon, on average, and 0.5 eV too high on germanium. Barriers for holes were 0.7 eV too high on average, and Al₂O₃'s and HfO₂'s on silicon 0.9 to 2.3 eV too high. Nine of the alloy channels weren't compared, SiGe among them. The channel's gap, which the barrier for electrons subtracts, is unchecked, as are the density, the permittivity and the bonds.", "properties": {}}, "caveats": ["The potential feels no long-range field, and it sets where the ions near the interface end up, and so the interface's dipole. Melting eight pairs again in r²SCAN moved their mean barriers by up to 0.7 eV, and the standard errors leave that out.", "A stack has a gap if r²SCAN gives it over 0.3 eV at its one k-point. The others are averaged in, and the mean is unsound if they are the majority.", "By our own rule, a cell is partly crystallised if its cations' strongest Bragg peak is over half a perfect crystal's. Glassy ones have 0.15 to 0.4 of it, and some lie between.", "The hybrid's gaps of these glasses can miss those of real films by about 2 eV either way. Silica's is 9.9 eV against a measured 8.9 (Afanas'ev and Stesmans, 2000)."], "against_photoemission": "This very pair wasn't compared. In the check's Al₂O₃ on InGaAs₂, the insulator's conduction edge over the channel's valence edge is 0.27 eV below one group's measured value, and the barrier for holes is 1.33 eV above what follows from that group's gap of the insulator. This design may miss by another amount.", "percent_of_stacks_with_a_gap": 100.0, "channel_gap_ev": 0.52, "values": {"electron_barrier_ev": 4.324, "hole_barrier_ev": 3.711, "insulator_gap_ev": 8.555, "density_g_cm3": 2.375, "optical_permittivity": 2.264}, "standard_errors_of_sampling": {"electron_barrier_ev": 0.248, "hole_barrier_ev": 0.251, "insulator_gap_ev": 0.087, "density_g_cm3": 0.045, "optical_permittivity": 0.028}, "standard_deviation_between_stacks_ev": 0.774, "with_the_glass_edges_from": {"r2scan": {"electron_barrier_ev": 3.219, "hole_barrier_ev": 1.239}, "hse06": {"electron_barrier_ev": 3.456, "hole_barrier_ev": 2.107}, "dielectric_dependent_pbe0_at_rest": {"electron_barrier_ev": 4.447, "hole_barrier_ev": 3.811}}, "partly_crystallised_but_counted_with_the_rest": {"stacks": "0 of 10", "cells_of_the_glass": "0 of 6"}, "definitions": "The barrier for holes is the channel's valence edge less the insulator's, and that for electrons is the insulator's conduction edge less the channel's. By our own rule, the glass's valence edge passes over one filled level for every 20 anions, which in oxides usually puts it 0.2 to 0.7 eV under the highest, and with nitrogen can put it further. Its conduction edge passes over up to as many empty levels that are spread over fewer than ten atoms.", "run_times": ["r²SCAN and HSE06 on the channel's crystal in our DFT code (8 atoms): 279 s on 16 vCPUs (AMD EPYC).", "melt, quench and vibrations of the glass with PET-MAD, 6 runs (121 atoms): 1,973 to 2,787 s each on 4 vCPUs (AMD EPYC).", "r²SCAN relaxation of the glass in our DFT code, 6 runs (121 atoms): 88 to 274 s each on 16 vCPUs (AMD EPYC).", "levels of the glass in our DFT code, once with HSE06 and twice with dielectric-dependent PBE0, 6 runs (121 atoms): 221 to 248 s each on 16 vCPUs (AMD EPYC).", "melt and quench of the insulator on the channel with PET-MAD, 10 runs (265 atoms): 901 to 1,931 s each on 16 vCPUs (AMD EPYC, Intel Xeon).", "r²SCAN relaxation of the stack in our DFT code, 10 runs (265 atoms): 220 to 509 s each on 16 vCPUs (AMD EPYC, Intel Xeon)."]}